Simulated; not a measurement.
{"formula": "CaYMn2O6", "space_group": "Pmc2_1", "property": "Bader charges", "method": {"name": "r²SCAN+U (U = 1.7 eV on Mn), with Bader's analysis of the density", "program": "our DFT code", "known_error": "In our tests on over 100 crystals, our DFT code's and VASP's mean charges of an element differed by 0.01 e in the median, and by about 0.3 e at most, in perchlorates, where our DFT code's match a calculation with all the electrons."}, "notes": ["A Bader charge is not an oxidation state: in a salt it's usually smaller, and in an alloy it also counts how the atoms share the space.", "Our own script averages the atoms' charges, and gives any maximum of the density on a bond between two like atoms of a non-metal or metalloid to those atoms.", "Electrons between the atoms, as in an electride, count as an atom's unless the density has a maximum there.", "The remaining notes are on the crystal's structure and ground state.", "r²SCAN+U can choose the wrong magnetic order, or give one to a crystal that really has none."], "caution": "The crystal's structure or ground state is in some doubt; see the notes after the results.", "values": {"mean_charges_e": {"Ca": 1.6, "Y": 2.25, "Mn": 1.9, "O": -1.28}, "mean_basin_volumes_Å3": {"Ca": 11.2, "Y": 11.9, "Mn": 7.0, "O": 11.9}}, "structure": {"cell": {"a": 7.507, "b": 5.287, "c": 5.452}, "sites": [["Ca", "2a", 0, 0.2393, 0], ["Y", "2b", 0.5, 0.2626, 0.1098], ["Mn", "4c", 0.2469, 0.2469, 0.5511], ["O", "2a", 0, 0.3301, 0.5741], ["O", "2b", 0.5, 0.1592, 0.5253], ["O", "4c", 0.2154, 0.0517, 0.2497], ["O", "4c", 0.3035, 0.4579, 0.8424]], "relaxed_in": "r²SCAN+U (U = 1.7 eV on Mn)", "starting_structure": "a guess, made by putting other elements into another crystal's structure, and relaxing or resizing it with learned potentials"}, "ground_state": {"method": "r²SCAN+U", "program": "our DFT code", "energy_above_hull_meV_per_atom": 0, "magnetic_order": "ferromagnetic"}, "notes_on_the_results": {"notes": ["The remaining notes are on the crystal's structure and ground state.", "The crystal comes out as a metal with its U, which suits insulators: a U favours moments, and an order of charges or orbitals that would open a gap can be missed."]}, "run_times": {"this_property": ["Our DFT code, r²SCAN+U single point with Bader charges (20 atoms, 400 k-points, spin-polarised): 97 s on 16 vCPUs (AMD EPYC)."]}}